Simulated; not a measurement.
{"formula": "PuH2Cl", "space_group": "R-3m", "property": "Bader charges", "method": {"name": "r²SCAN+rVV10, with Bader's analysis of the density", "program": "our DFT code", "known_error": "In our tests on over 100 crystals, our DFT code's and VASP's mean charges of an element differed by 0.01 e in the median, and by about 0.3 e at most, in perchlorates, where our DFT code's match a calculation with all the electrons."}, "notes": ["A Bader charge is not an oxidation state: in a salt it's usually smaller, and in an alloy it also counts how the atoms share the space.", "Our own script averages the atoms' charges, and gives any maximum of the density on a bond between two like atoms of a non-metal or metalloid to those atoms.", "The values leave out spin–orbit coupling.", "The remaining notes are on the crystal's structure and ground state.", "A partly filled 5f shell has several states in r²SCAN, and a calculation can end in one that is up to 0.1 eV per atom above the lowest, with another gap and another ranking of the magnetic orders.", "r²SCAN puts the filled 5f levels of plutonium too high and the empty ones too low, so the real gap may be much wider than r²SCAN's.", "The ground state's two gaps alone don't show whether spin–orbit coupling has inverted the bands.", "With spin–orbit coupling a gap in r²SCAN+rVV10 is usually too narrow, unless the bands are inverted, so it needn't be nearer the real one than the gap without.", "r²SCAN+rVV10 can choose the wrong magnetic order, or give one to a crystal that really has none."], "caution": "The crystal's structure or ground state is in some doubt; see the notes after the results.", "structure": {"cell": {"a": 3.802, "c": 29.421}, "sites": [["Pu", "6c", 0, 0, 0.1107], ["H", "6c", 0, 0, 0.188], ["H", "6c", 0, 0, 0.4523], ["Cl", "6c", 0, 0, 0.2839]], "relaxed_in": "r²SCAN+rVV10", "starting_structure": "a calculated one, made by putting other elements into a structure from the Materials Project or the Crystallography Open Database and relaxing it with the learned potential PET-OMat"}, "values": {"mean_charges_e": {"Pu": 1.84, "H": -0.58, "Cl": -0.68}, "mean_basin_volumes_Å3": {"Pu": 18.8, "H": 7.0, "Cl": 28.5}}, "ground_state": {"method": "r²SCAN+rVV10", "program": "our DFT code", "energy_above_hull_meV_per_atom": 0, "magnetic_order": "antiferromagnetic", "kind_of_order_is_decided_in_this_method": false}, "notes_on_the_results": {"notes": ["The remaining notes are on the crystal's structure and ground state.", "The ground state's moments on plutonium are the spins alone, without the orbital moments that spin–orbit coupling brings. The real moments on plutonium, and their order, may be quite different, or they may vanish.", "The magnetic order is undecided, since the states that were compared may fill their orbitals differently."]}, "run_times": {"this_property": ["Our DFT code, r²SCAN+rVV10 single point with Bader charges (8 atoms, 432 k-points, spin-polarised): 2.1 min on 4 vCPUs (Intel Xeon)."]}}